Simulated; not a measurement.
{"formula": "La3Co2Ga2N3", "space_group": "I4/mmm", "property": "orbital make-up of the electronic states", "method": {"name": "r²SCAN, with Löwdin's projections of the states", "program": "our DFT code", "known_error": "In our tests on 61 crystals, our DFT code and VASP agreed within 0.05 eV on a centre and 1 point on a share nine times in ten, but another choice of orbitals often changes a share by 10 to 60% of itself, and typically moves a centre by 0.1 eV, or by 0.3 for an early metal's d and 0.7 for a metal's p."}, "notes": ["Our DFT code projects the states on free atoms' orbitals, made orthogonal by Löwdin's method, and our own script averages over energy, so counts and shares are approximate.", "A shell's centre is the mean energy of the middle 80% of its filled states, over all its element's atoms, and its marks are the means around their 10% and 90% points. Its count includes its share of the bonds, so a formally empty shell has one too.", "What a shell has below the lowest energy that is counted, as in the 2s bands of N, O and F, is left out, so its count can be short.", "Energies are from the Fermi level, and states are counted down to −12 eV, or −17 for Ga 4s. A shell may have gaps between its marks, so its centre is a mean and needn't be a level. Weight in a distant band can pull a mark far out, and the centre too.", "Densities of states are of both spins, and are converged to about 5%, except beside narrow peaks and in dips. Those at the Fermi level are averaged over about 0.1 eV, so beside a steep edge they take in its tail.", "The rest of the states lies in shells that aren't named, such as most elements' outer s, or in no orbital, as between the atoms. Most metals' empty p shells aren't projected on, so their neighbours' counts and shares take in part of that weight.", "The d shell of La is wide enough to take in part of the neighbours' states, so its weight in the filled states and at the Fermi level can be too high.", "The f shell of La is empty in the free atom, so its count is mixed in from other states, and its weight in the filled states and at the Fermi level depends much on the projection.", "The remaining notes are on the crystal's structure and ground state.", "r²SCAN puts the magnetic metals Cr, Fe and Co too low in energy beside many of their compounds, so this crystal's energy above the hull may be too high."], "caution": "The crystal's structure or ground state is in some doubt; see the notes after the results.", "structure": {"cell": {"a": 3.86, "c": 22.499}, "sites": [["La", "2a", 0, 0, 0], ["La", "4e", 0, 0, 0.3849], ["Co", "4e", 0, 0, 0.1874], ["Ga", "4d", 0, 0.5, 0.25], ["N", "2b", 0, 0, 0.5], ["N", "4e", 0, 0, 0.1093]], "relaxed_in": "r²SCAN", "starting_structure": "a calculated one from the Alexandria database"}, "values": {"filled_shells": {"La 5d": {"electrons_per_atom": 1.6, "centre_eV": -2.52, "lower_mark_eV": -4.5, "upper_mark_eV": -0.7}, "La 4f": {"electrons_per_atom": 0.2, "centre_eV": -2.1, "lower_mark_eV": -4.0, "upper_mark_eV": -0.5}, "Co 3d": {"electrons_per_atom": 7.8, "centre_eV": -1.8, "lower_mark_eV": -4.0, "upper_mark_eV": -0.6}, "Ga 4s": {"electrons_per_atom": 1.1, "centre_eV": -6.91, "lower_mark_eV": -9.7, "upper_mark_eV": -3.2}, "Ga 4p": {"electrons_per_atom": 2.2, "centre_eV": -3.44, "lower_mark_eV": -7.7, "upper_mark_eV": -1.0}, "N 2p": {"electrons_per_atom": 4.0, "centre_eV": -2.96, "lower_mark_eV": -4.4, "upper_mark_eV": -1.3}}, "states_at_the_fermi_level_per_eV_per_atom": 0.39, "mean_states_per_eV_per_atom_in_ranges_from_the_fermi_level": {"−1.5 to 0 eV": 0.79, "−0.3 to 0 eV": 0.28, "0 to 0.3 eV": 0.42, "0 to 1.5 eV": 0.42}, "shares_at_the_fermi_level_percent": {"Co 3d": 50, "La 5d": 21, "N 2p": 10, "Ga 4p": 9, "La 4f": 4, "Ga 4s": 1, "the rest": 4}, "states_at_the_fermi_level_per_eV_per_atom_of_its_element": {"La 5d": 0.27, "La 4f": 0.049, "Co 3d": 0.98, "Ga 4s": 0.022, "Ga 4p": 0.18, "N 2p": 0.13}}, "ground_state": {"method": "r²SCAN", "program": "our DFT code", "energy_above_hull_meV_per_atom": 72, "magnetic_order": "antiferromagnetic"}, "notes_on_the_results": {"notes": ["Within 1.5 eV of the Fermi level the density of states, per eV and atom and averaged over about 0.1 eV, is highest (1.48) at −0.90 eV. It stays above half of that from −1.38 to −0.68 eV. Within 1.5 eV of the Fermi level it is lowest (0.26) at −0.20 eV.", "The remaining notes are on the crystal's structure and ground state.", "Only some starts reach its moments, and DFT often gives such a metal moments that the real one lacks, so this one's may not be real."]}, "run_times": {"this_property": ["Our DFT code, r²SCAN single point with density of states (40 atoms, 7×7×7 k-mesh, 13×13×13 k-mesh for the density of states, spin-polarised): 20 min on 16 vCPUs (AMD EPYC)."]}}